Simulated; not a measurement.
{"formula": "YAl3N4", "space_group": "Cm", "property": "point defect", "of": {"defect": "Sm on Y's site"}, "method": {"name": "r²SCAN supercell at one k-point, searched from several starting structures in PBEsol, relaxed in VASP, given its energies by single points in our DFT code, corrected for its size, and set against HSE06's band edges, with VASP's changes of energy in a larger supercell of 144 atoms, with the 4f electrons of Sm held in the core, as many as Sm³⁺ has", "program": "VASP 6.6.1 for the supercells' structures, with our DFT code for their energies, our DFT code for the band edges and the permittivity, and pydefect 0.10.1 for the correction", "known_error": "This sort of defect wasn't checked systematically, but donors' levels deeper than 0.1 eV were 0.4 eV from measured ones on average, and anion vacancies' 0.6 eV; any level at which the 4f shell of Sm gains or loses an electron is missing, and so is any charge that needs one, and localised holes were up to 0.8 eV too deep; formation energies were 0.5 eV off for Schottky and Frenkel pairs, nearly all in halides, and a like calculation of neutral oxygen vacancies was 0.8 eV off; those tests had no larger supercell. All those tests but the oxygen vacancies' had VASP's energies for the supercells, and not our DFT code's. The cells weren't relaxed again in our DFT code, which would usually change the energies only slightly. A capture's relaxation and emission peak are more sensitive to that."}, "notes": ["Charges from +2 to −2 were calculated, in a supercell of 72 atoms whose images lie 9.8 Å apart. There, at one mean-value k-point, away from Γ, VASP relaxed 24 defect structures with PBEsol, and then, with r²SCAN, the best at each charge that the defect held. A relaxation stops, often at its first step in the second functional, once it is predicted to gain under 4 meV more in the first or 8 meV in the second, and that gain is counted. One that runs out of steps may have up to 50 meV left. The size correction (after Kumagai and Oba) uses a static permittivity of 9.6 to 11.5 by axis.", "The 4f electrons of Sm are held in the core, so any band edge, level or trapping that they would bring is left out.", "An electron that might trap itself beside it wasn't sought. Only the nearest neighbours are listed, so longer bonds may be left out. HSE06 often makes so wide a gap too narrow, by a few tenths of an eV or, in the widest, by over 2 eV, so levels may lie further from one edge or both than is given, and one just inside the true gap may be missed. The edges' error also passes into the formation energies of charged states, and of those with a shallow or localised carrier.", "The remaining notes are on the crystal's structure and ground state.", "The gap in r²SCAN is typically 20 to 30% too narrow, by our tests."], "caution": "Some of these results are doubtful; see the notes after them.", "values": {"host_band_gap_eV": 3.71, "stable_charges": [1, 0], "transition_levels": [{"charges": "+1/0", "above_valence_band_eV": 0.36, "below_conduction_band_eV": 3.35, "kind": "hole localised at the defect"}], "formation_energy_with_fermi_level_at_valence_band_top_eV": {"+2": 0.48, "+1": 0.01, "0": 0.37}, "formation_energy_with_fermi_level_in_mid_gap_eV": 0.37, "growth_for_these_energies": {"favours_the_defect": "most", "chemical_potentials_from_elements_at_0_K_eV": {"Sm": -2.46, "Y": -2.89}, "in_equilibrium_with": ["the phases into which the crystal would decompose, in its place", "solid AlN from the Materials Project", "solid SmN from the Materials Project"]}, "unpaired_electrons_outside_4f_shells": {"+1": 1, "0": 0}, "capture_of_a_carrier": {"charge_before": 1, "captures": "electron", "zero_phonon_line_eV": 3.35, "relaxation_energy_eV": 0.74, "mean_phonon_energy_meV": 66, "huang_rhys_factor": 11.1, "classical_barrier_to_nonradiative_capture_eV": 2.32, "emission_peak_if_radiative_eV": 2.61, "emission_width_at_300_K_eV": 0.56}}, "structure": {"cell": {"a": 11.845, "b": 3.27, "c": 5.734, "beta": 118.32}, "sites": [["Y", "2a", 0, 0, 0], ["Al", "2a", 0.236, 0, 0.8851], ["Al", "2a", 0.4981, 0, 0.4855], ["Al", "2a", 0.7509, 0, 0.4139], ["N", "2a", 0.0531, 0, 0.6809], ["N", "2a", 0.3038, 0, 0.2897], ["N", "2a", 0.5733, 0, 0.2668], ["N", "2a", 0.7878, 0, 0.784]], "relaxed_in": "r²SCAN", "starting_structure": "an ordered model of a disordered alloy, made by putting other elements into a structure from the Materials Project or the Crystallography Open Database and relaxing it with the learned potential PET-OMat"}, "ground_state": {"method": "r²SCAN", "program": "our DFT code", "energy_above_hull_meV_per_atom": 276, "magnetic_order": "none"}, "notes_on_the_results": {"notes": ["Aligned by the mean electrostatic potential, HSE06's valence-band top lies 0.68 eV below r²SCAN's, and its conduction-band bottom 0.03 eV above r²SCAN's, whose gap is 3.00 eV with the supercell's settings. Unless it is said below, a deep level stays put while those edges move, so its depth changes by that edge's shift.", "The formation energies and levels are from single points in our DFT code with r²SCAN, at the same k-point, on the structures that VASP relaxed: the perfect cell's and the defect's at charges of +2, +1 and 0, and also as the trapped hole distorts it. The elements' energies are our DFT code's too, as the chemical potentials are. The structures, the spins, the orbitals that decide which states count, the changes in the larger supercell and the relaxation that follows a capture are VASP's. So are r²SCAN's own gap and band edges above, and the energy by which the perfect crystal traps a carrier, which therefore compares only roughly with the energies here. Our DFT code holds the 4f electrons of Sm in the core too, with an f projector that was set by agreement with VASP.", "With r²SCAN, VASP also relaxed the states that are stable or nearly so in a larger supercell, of 144 atoms whose images lie 12.4 Å apart, and corrected them likewise. That changed their energies by −0.01 eV at +1 with the hole trapped and 0.00 eV at 0. The results include those changes, while the structures, the relaxation that follows a capture and any other state's energy are the first cell's. Counting from the valence-band top, the first cell alone gave (+1/0) at 0.35 eV.", "At the level (+1/0) the hole is localised on a pair of N that were 2.81 Å apart. Its energy is taken from the orbital that it empties, in the distorted cell with that orbital filled, since r²SCAN would spread it out, and moves with the valence-band top from r²SCAN to HSE06.", "At a charge of 0, it has 4 N at 2.18 to 2.27 Å, where Y had 4 N at 2.12 to 2.21 Å. At a charge of +1 the defect has the localised hole. It is shared by two N, which close from 2.81 to 2.54 Å and hold 42% and 19% of its orbital.", "At a charge of +2 it or the atoms near it can rearrange, but the best such structure that was found misses being stable by 0.47 eV where it comes nearest: it has 4 N at 2.17 to 2.29 Å, where Y had 4 N at 2.12 to 2.21 Å, and lies 0.3 Å off the site, and one N atom has moved 1.0 Å off its site.", "These energies put the crystal 276 meV per atom above its competing phases of other formulas, so it is taken as level with them, which narrows the chemical potentials' range or fixes them.", "At a charge of +1 the defect can capture an electron from the conduction-band bottom, which frees 3.35 eV. The atoms then move, by 2.1 amu^½ Å in mass-weighted distance, and give 0.74 eV to phonons, so the emission peaks at 2.61 eV. Of that relaxation, 0.19 eV is the correction for the cell's size, mostly for the ions' polarisation beyond it. The motion and its forces are only those within the cell. By the forces that set off that motion, the phonons' mean energy is 66 meV, and so the Huang–Rhys factor is 11. That makes the band 0.52 eV wide at half its height in the cold, and 0.56 eV at 300 K. The two states' parabolas cross 2.3 eV up, which is the classical barrier to capture without light. Any error in HSE06's gap passes into these energies. Stiff modes rule the phonons' mean energy, so the Huang–Rhys factor is a lower bound. This isn't the light of a transition within Sm's own d or f shells, which wasn't calculated. In our tests in GaN, this method's emission peaks were 0.15 to 0.9 eV too low.", "By this method a hole also traps itself in the perfect crystal, by perhaps 0.18 eV, so no more than the rest of its depth binds it to the defect.", "N₂ is taken as no richer than at 1000 K and 1 bar, and all else is at 0 K. No growth is in equilibrium with so unstable a crystal. Its own atoms' chemical potentials are on average 0.28 eV higher than those that are used, and one element's may be several times that, which would shift the formation energies, but not the levels."]}, "run_times": {"this_property": ["Our DFT code, r²SCAN single point, 2 runs: 4 s (8 atoms, 96 k-points) and 14 s (72 atoms, 1 k-point) on 4 vCPUs.", "Our DFT code, r²SCAN single point, 4 runs (72 atoms, 1 k-point): from 24 s to 56 s (spin-polarised, charged cell) on 16 vCPUs (Intel Xeon), summing to 2.4 min.", "Our DFT code, HSE06 single point with band energies (8 atoms, 108 k-points, bands at 3 k-points): 39 s on 16 vCPUs (AMD EPYC).", "Our DFT code, r²SCAN single point with band energies, 2 runs (8 atoms, 225 k-points): 8 s (bands at 4 k-points) and 8 s (bands at 19 k-points) on 4 vCPUs.", "Our DFT code, r²SCAN DFPT Γ-point phonons, permittivity and Born charges with their ground state (8 atoms, 96 k-points, further k-points of its own for the field's response): 10 s on 16 vCPUs (AMD EPYC).", "pydefect, finite-size charge corrections, 32 runs: 2 to 5 s each on 4 vCPUs, summing to 78 s.", "Its runs, timed or not, include those on the perfect crystal, and any on an element, but not those behind its hull of competing phases."]}}